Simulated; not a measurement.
{"reaction": "Pt(CO)3(CNMe) → Pt(CO)2(CNMe) + CO", "what": "Loss of CO from tricarbonyl(methyl isocyanide)platinum as a neutral molecule, in the gas", "ligands": {"CO": "carbonyl", "CNMe": "methyl isocyanide"}, "about": "Each species is calculated as one uncharged molecule in vacuum, in its lowest form found, whatever its form in a real solid, liquid or vapour. Molecules are chosen to fill series, and some have never been made.", "series": ["Loss of CO from Pt(CO)3Z (Z neutral) as a neutral molecule, in the gas"], "method": {"program": "The DFT code, in Gaussian basis sets, with all electrons and scalar relativity (X2C).", "structures": "Shapes, conformers and spins were searched with the learned potential OrbMol-v2. The lowest few of each spin were then relaxed in PBE0-D3(BJ), which also gave the harmonic vibrations. That used x2c-TZVPPall on C and H, and the energies' basis on other atoms.", "energies": "Single points on those structures, each with a search for lower electronic states, in x2c-TZVPPall (quadruple zeta from K on) with added diffuse functions, and with no counterpoise correction. Open shells are unrestricted, and so is a singlet where that lowers it. Each species has the spin that is lowest in ωB97M-V, which is the main method. ωB97M(2) is a double hybrid.", "CCSD(T)": "On restricted Hartree–Fock orbitals, in x2c-TZVPPall, plus MP2's change on going to x2c-QZVPPall with added diffuse functions. Hf to Hg instead have cc-pwCVTZ-PP and cc-pwCVQZ-PP, with core potentials. The valence is correlated, with any shells just under it, and the rest is frozen. It isn't extrapolated to a complete basis.", "thermal_terms": "An ideal gas at 1 bar, of rigid rotors with PBE0-D3(BJ)'s unscaled harmonic vibrations. The entropy of modes under about 100 cm⁻¹ is damped by Grimme's formula. Only one conformer counts, so entropies and free energies of floppy molecules are rough. All the methods share these terms, and the spin–orbit shift.", "charges_and_bond_orders": "Intrinsic charges and spin populations come from the DFT code's own form of intrinsic atomic orbitals, and bond orders are Wiberg–Mayer indices in similar orbitals.", "spin_orbit_coupling": "Its shift is that of self-consistent two-component PBE0, in a triple-zeta basis with spin–orbit core potentials on heavy atoms. A light degenerate radical has its first-order lowering instead, and a free F, Cl or Br atom has its hydride's shift plus that lowering (an atom's from the DFT code's built-in PBE atom)."}, "check_against_measurements": "This reaction counts as unchecked, as the check had too few cases like it. On 25 measured binding enthalpies of neutral ligands (mostly CO on transition metals, and amines and ethers on group 13), ωB97M-V is off by a mean of 13 kJ/mol (12%), and misses the marks that were set beforehand.", "check_of_the_search": "Of 139 random reactions that were searched again, with 2.5 times the effort and other random starts, 0 of 263 species and 2 of 32 saddles came out over 4 kJ/mol lower. The largest fall in a barrier was 41 kJ/mol (13%). The reaction enthalpies moved by a mean of 0.1 kJ/mol (0.04%). That leaves out 1 whose repeat hadn't ended.", "products_less_reactants": {"enthalpy_at_298_K_kJ_per_mol": {"ωB97M-V": 45.6, "PBE0-D3(BJ)": 62.3, "r²SCAN-D4": 70.7, "ωB97M(2)": 58.5, "CCSD(T)": 44.5}, "agreement": "The 5 values agree on its sign. They span 26 kJ/mol, or 57% of ωB97M-V's.", "its_parts_kJ_per_mol": {"ωB97M-V electronic energy": 50.1, "spin–orbit shift": 0.8, "PBE0-D3(BJ) zero-point energy": -7.3, "heating to 298 K": 1.9}, "PBE0-D3(BJ)_entropy_at_298_K_J_per_mol_K": 157, "ωB97M-V_Gibbs_energy_at_1_bar_kJ_per_mol": {"298 K": -1, "500 K": -34, "700 K": -67}, "D3(BJ)_dispersion's_part_of_PBE0's_value_kJ_per_mol": 7.9}, "the_broken_bond_in_PBE0-D3(BJ)": {"ligand": "CO", "distances_Å": {"Pt–C": 1.935}, "bond_order": 0.73, "relaxed_force_constant_N_per_m": 229, "ligand's_intrinsic_charge_e": -0.26, "ligand's_Bader_charge_e": -0.13, "electronic_energy_to_part_the_unrelaxed_fragments_kJ_per_mol": 169, "their_relaxation_afterwards_kJ_per_mol": {"the rest": -101, "the ligand": -1}}, "ceilings_on_the_rate": {"method": "A rough ceiling, as no path was searched: the equilibrium constant, times the rate at which the two products would rejoin if every collision of hard spheres 5 Å across did so, and at most kT/h. A barrier to rejoining, a change of spin or the need to line up makes the real rate lower, perhaps by powers of ten. It's the forward rate alone, in the high-pressure limit, so a small molecule at a reactor's pressure can be far slower, and a surface far faster. The rates aren't checked against measurements, and an error of 10 kJ/mol changes one 8-fold at 300 °C. The methods share their entropies, whose error can be tenfold too, and isn't in the spread.", "200 °C": {"log10_of_the_rate_per_s": {"ωB97M-V": 13.0, "PBE0-D3(BJ)": 11.4, "r²SCAN-D4": 10.4, "ωB97M(2)": 11.8, "CCSD(T)": 13.0}, "spread_across_methods_in_powers_of_ten": 2.6, "at the cap that kT/h sets": ["ωB97M-V", "CCSD(T)"]}, "300 °C": {"log10_of_the_rate_per_s": {"ωB97M-V": 13.1, "PBE0-D3(BJ)": 12.5, "r²SCAN-D4": 11.8, "ωB97M(2)": 12.9, "CCSD(T)": 13.1}, "spread_across_methods_in_powers_of_ten": 1.3, "at the cap that kT/h sets": ["ωB97M-V", "CCSD(T)"]}, "400 °C": {"log10_of_the_rate_per_s": {"ωB97M-V": 13.1, "PBE0-D3(BJ)": 13.1, "r²SCAN-D4": 12.7, "ωB97M(2)": 13.1, "CCSD(T)": 13.1}, "spread_across_methods_in_powers_of_ten": 0.4, "at the cap that kT/h sets": ["ωB97M-V", "PBE0-D3(BJ)", "ωB97M(2)", "CCSD(T)"]}}, "species": [{"species": "Pt(CO)3(CNMe)", "name": "tricarbonyl(methyl isocyanide)platinum", "formula": "C5H3NO3Pt", "spin": "singlet", "starts_relaxed": {"by the learned potential": 32, "by DFT, until clearly higher": 1}, "in_PBE0-D3(BJ)": {"bonds_to_the_centre": [{"ligand": "CO", "count": 3, "distances_Å": {"Pt–C": 1.935}, "bond_order": 0.73, "relaxed_force_constant_N_per_m": 229, "ligand's_intrinsic_charge_e": -0.26}, {"ligand": "CNMe", "count": 1, "distances_Å": {"Pt–C": 2.012}, "bond_order": 0.51, "relaxed_force_constant_N_per_m": 172, "ligand's_intrinsic_charge_e": -0.06}], "angles_degrees": {"C–Pt–C": [108, 111]}, "centre's_charge_e": {"intrinsic": 0.85, "Bader": 0.33}, "dipole_moment_D": 6.01, "highest_filled_level_eV": -6.88, "orbital_gap_eV": 6.33, "zero_point_energy_kJ_per_mol": 185.6, "entropy_at_298_K_J_per_mol_K": 475, "strongest_harmonic_infrared_bands_[cm⁻¹,km/mol]": [[353, 139], [506, 60], [2111, 2321], [2155, 560], [2301, 658]], "atoms_Å": "Pt 0.000 0.000 0.000; C 0.250 1.758 -0.769; O 0.415 2.794 -1.211; C -0.074 0.083 1.932; O -0.099 0.140 3.068; C 1.374 -1.226 -0.596; O 2.197 -1.934 -0.937; C -1.770 -0.704 -0.648; N -2.791 -1.109 -1.021; C -4.029 -1.601 -1.474; H -4.475 -0.892 -2.172; H -3.885 -2.557 -1.978; H -4.703 -1.741 -0.628"}}, {"species": "Pt(CO)2(CNMe)", "name": "dicarbonyl(methyl isocyanide)platinum", "formula": "C4H3NO2Pt", "spin": "singlet", "starts_relaxed": {"by the learned potential": 32, "by DFT, until clearly higher": 2}, "in_PBE0-D3(BJ)": {"bonds_to_the_centre": [{"ligand": "CO", "count": 2, "distances_Å": {"Pt–C": 1.902}, "bond_order": 0.83, "relaxed_force_constant_N_per_m": 275, "ligand's_intrinsic_charge_e": -0.22}, {"ligand": "CNMe", "count": 1, "distances_Å": {"Pt–C": 1.973}, "bond_order": 0.61, "relaxed_force_constant_N_per_m": 209, "ligand's_intrinsic_charge_e": -0.04}], "angles_degrees": {"C–Pt–C": [119, 123]}, "centre's_charge_e": {"intrinsic": 0.49, "Bader": 0.26}, "dipole_moment_D": 6.08, "highest_filled_level_eV": -6.8, "orbital_gap_eV": 4.71, "zero_point_energy_kJ_per_mol": 164.9, "entropy_at_298_K_J_per_mol_K": 435, "strongest_harmonic_infrared_bands_[cm⁻¹,km/mol]": [[309, 53], [374, 87], [2096, 1453], [2134, 907], [2285, 658]], "atoms_Å": "Pt 0.000 0.000 0.000; C -0.993 -0.415 -1.568; O -1.616 -0.669 -2.489; C -0.746 -0.104 1.747; O -1.221 -0.176 2.781; C 1.882 0.562 -0.194; N 2.990 0.891 -0.311; C 4.331 1.286 -0.462; H 4.435 2.338 -0.196; H 4.651 1.145 -1.495; H 4.967 0.692 0.195"}}, {"species": "CO", "name": "carbon monoxide", "formula": "CO", "smiles": "[C-]#[O+]", "spin": "singlet"}], "run_times": ["search over shapes, conformers and spins, with the learned potential OrbMol-v2, 3 runs (2 to 13 atoms): 11 to 70 s each on 4 vCPUs (Intel Xeon).", "PBE0-D3(BJ) relaxations and vibrations, in the DFT code, 2 runs (11 to 13 atoms): 361 to 447 s each on 8 vCPUs (AMD EPYC).", "single points in four functionals, with PBE0's charges and bond orders, in the DFT code, 2 runs (11 to 13 atoms): 106 to 144 s each on 8 vCPUs (AMD EPYC).", "PBE0-D3(BJ) relaxations and vibrations, in the DFT code (2 atoms): 6 s on 4 vCPUs (AMD EPYC).", "single points in four functionals, with PBE0's charges and bond orders, in the DFT code (2 atoms): 9 s on 4 vCPUs (AMD EPYC).", "PBE0 single points without and with spin–orbit coupling, in the DFT code (13 atoms): 21 s on 8 vCPUs (AMD EPYC).", "CCSD(T) in a triple-zeta basis, and MP2 in a quadruple-zeta one, in the DFT code, 2 runs (11 to 13 atoms): 224 to 573 s each on 16 vCPUs (AMD EPYC).", "PBE0 single points without and with spin–orbit coupling, in the DFT code, 2 runs (2 to 11 atoms): 3 to 16 s each on 4 vCPUs (AMD EPYC).", "CCSD(T) in a triple-zeta basis, and MP2 in a quadruple-zeta one, in the DFT code (2 atoms): 3 s on 4 vCPUs (AMD EPYC).", "PBE0-D3(BJ) single points of the two unrelaxed fragments, in the DFT code (11 atoms): 19 s on 4 vCPUs (AMD EPYC)."]}